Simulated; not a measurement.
{"formula": "HfZrMoPt", "space_group": "P4mm", "property": "Bader charges", "method": {"name": "r²SCAN, with Bader's analysis of the density", "program": "our DFT code", "known_error": "In our tests on over 100 crystals, our DFT code's and VASP's mean charges of an element differed by 0.01 e in the median, and by about 0.3 e at most, in perchlorates, where our DFT code's match a calculation with all the electrons."}, "notes": ["A Bader charge is not an oxidation state: in a salt it's usually smaller, and in an alloy it also counts how the atoms share the space.", "Our own script averages the atoms' charges, and gives any maximum of the density on a bond between two like atoms of a non-metal or metalloid to those atoms.", "Electrons between the atoms, as in an electride, count as an atom's unless the density has a maximum there.", "The values leave out spin–orbit coupling."], "structure": {"cell": {"a": 3.349, "c": 6.509}, "sites": [["Hf", "1a", 0, 0, 0], ["Zr", "1a", 0, 0, 0.4882], ["Mo", "1b", 0.5, 0.5, 0.2433], ["Pt", "1b", 0.5, 0.5, 0.7484]], "relaxed_in": "r²SCAN", "starting_structure": "a calculated one from the Alexandria database"}, "values": {"mean_charges_e": {"Hf": 1.39, "Zr": 1.38, "Mo": -1.05, "Pt": -1.72}, "mean_basin_volumes_Å3": {"Hf": 14.0, "Zr": 13.9, "Mo": 21.1, "Pt": 23.9}}, "ground_state": {"method": "r²SCAN", "program": "our DFT code", "energy_above_hull_meV_per_atom": 32, "magnetic_order": "none"}, "run_times": {"this_property": ["Our DFT code, r²SCAN single point with Bader charges (4 atoms, 2,744 k-points): 30 s on 4 vCPUs (AMD EPYC)."]}}